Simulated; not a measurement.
{"formula": "Sr2CuF6", "space_group": "Cmce", "property": "surface energy and band edges", "of": {"face": "(1 1 0)", "termination": "half a plane of F, with Sr at 0.46 Å beneath it as cut"}, "method": {"name": "r²SCAN on a slab, with HSE06 for the band edges that are marked so", "program": "dft", "known_error": "Magnets with a gap are untested, and on ten faces of other crystals ionisation energies were on average 0.8 eV too low in r²SCAN and 0.4 eV off in HSE06, and up to 1.7 and 1.1 too low."}, "notes": ["The slab was started in the crystal's magnetic order, and no other was tried at the face.", "The moments are sizes, for each element's outermost atoms, however deep those lie. Each is within a sphere whose radius is about 0.4 of its atom's shortest bond, so a change in that bond at the face changes the value by that alone.", "The cut leaves half of one plane on each side, and a face that ends in a whole plane can have very different values.", "The cut breaks 16.1 Sr–F (2.47 to 2.51 Å) bonds per nm², for the two new faces together.", "The slab's atoms weren't shaken in DFT, so any distortion that orders the orbitals at the face may have been missed. In our tests with a U on six faces whose ions have a choice of orbitals, shaking lowered two surface energies, by 12 and 23%.", "The slab is bare and stoichiometric. A learned potential (PET-OMat) chose its cut and starting positions, from which r²SCAN relaxed it, with its middle held. A reconstruction may have been missed.", "The remaining notes are on the crystal's structure and ground state.", "r²SCAN can choose the wrong magnetic order, or give one to a crystal that really has none."], "caution": "Some of these results are doubtful; see the notes after them.", "structure": {"cell": {"a": 16.4, "b": 5.72, "c": 5.717}, "sites": [["Sr", "8d", 0.3384, 0, 0], ["Cu", "4a", 0, 0, 0], ["F", "8e", 0.25, 0.2567, 0.25], ["F", "16g", 0.0805, 0.1666, 0.167]], "relaxed_in": "r²SCAN", "starting_structure": "a measured one from the Crystallography Open Database", "slab": {"atoms": 54, "thickness_A": 16.2, "surface_cell": {"a": 5.72, "b": 8.68, "gamma": 90.0}}}, "values": {"surface_energy_J_per_m2": 0.66, "ionisation_energy_eV": 6.25, "electron_affinity_eV": 3.68, "ionisation_energy_hse06_eV": 7.82, "electron_affinity_hse06_eV": 2.28, "gap_at_face_eV": 2.58, "tensile_surface_stress_averaged_over_directions_N_per_m": 0.5, "outer_atoms_move_out_from_slab_middle_A": {"F": -0.15}, "moment_within_spheres_of_topmost_atoms_μB": {"Cu": 0.75}, "their_moment_within_spheres_in_the_crystal_μB": {"Cu": 0.76}}, "ground_state": {"method": "r²SCAN", "program": "dft", "energy_above_hull_meV_per_atom": 2, "magnetic_order": "ferromagnetic", "kind_of_order_is_decided_in_this_method": false}, "notes_on_the_results": {"notes": ["Relaxing moves F atoms by up to 1.1 Å, so the values are of a face that has rearranged, and may no longer end as it was cut.", "The remaining notes are on the crystal's structure and ground state.", "Learned potentials relaxed some other structures of this formula and put them higher, and DFT didn't calculate them, so one may still be lower.", "The magnetic order is undecided, since the lowest states are too close to rank with confidence.", "Without a U, the gap in r²SCAN of a compound with moments on an open d shell can be several times too narrow."]}, "run_times": {"this_property": ["The learned potential PET-OMat, first guess at the structure, which DFT may not use (18 atoms): 9 s on 4 vCPUs (AMD EPYC).", "The learned potential PET-OMat, screening and relaxations of candidate slabs, 4 runs: from 1.8 min (at most 96 atoms, 1 face) to 8.7 min (at most 96 atoms, 13 faces) on 16 vCPUs (AMD EPYC), summing to 17 min.", "r²SCAN relaxation in a fixed cell, 6 runs (spin-polarised, cell with vacuum): from 23 s (54 atoms, 9 k-points, 2 steps) to 49 s (54 atoms, 6 k-points, 5 steps) on 16 vCPUs (AMD EPYC), summing to 3.5 min.", "r²SCAN single point, 9 runs (spin-polarised, cell with vacuum): from 15 s (36 atoms, 9 k-points) to 60 s (54 atoms, 12 k-points) on 16 vCPUs, summing to 5.8 min.", "r²SCAN single point, 3 runs (18 atoms, spin-polarised): from 24 s to 25 s (both of those: 60 k-points) on 4 vCPUs (AMD EPYC), summing to 74 s.", "r²SCAN single point with band energies, 3 runs (54 atoms, spin-polarised, cell with vacuum): from 1.7 min (16 k-points, bands at 28 k-points) to 2.8 min (12 k-points, bands at 29 k-points) on 16 vCPUs (AMD EPYC), summing to 6.2 min.", "r²SCAN single point with band energies (18 atoms, 36 k-points, bands at 1 k-point, spin-polarised): 18 s on 4 vCPUs (AMD EPYC).", "HSE06 single point with band energies (18 atoms, 36 k-points, bands at 2 k-points, spin-polarised): 38 s on 16 vCPUs (AMD EPYC).", "HSE06 single point, 3 runs (36 atoms, spin-polarised, cell with vacuum): from 2.0 min (6 k-points) to 2.3 min (9 k-points) on 16 vCPUs (AMD EPYC), summing to 6.5 min.", "Together these used 11 vCPU-hours.", "These runs were for 3 cuts of its faces together."]}}